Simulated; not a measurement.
{"formula": "Rb3NaCe3Se8", "space_group": "R-3m", "property": "spin–orbit splittings at the band edges", "method": {"name": "r²SCAN with spin–orbit coupling", "program": "dft", "known_error": "In our tests on 11 semiconductors with no atom heavier than tellurium, r²SCAN's split-off energies were typically 5% under the measured ones (in Carrier and Wei, arXiv:cond-mat/0403409), while its gaps are usually too narrow, and its spin splittings have had only one test against measurement (Sakano et al., arXiv:1205.3005)."}, "notes": ["The bands, and so the gap, were made self-consistent with spin–orbit coupling, with no atom moved.", "The crystal has an inversion, which with time reversal keeps every level twofold, so no band's spins are split.", "Coordinates of k are in the reciprocal axes of the conventional cell.", "The remaining notes are on the crystal's structure and ground state.", "r²SCAN leaves the 4f electron of trivalent Ce at the Fermi level, which can make an insulator a metal. A partly filled 4f shell has several states in r²SCAN, and a calculation can end in one that is up to 0.1 eV per atom above the lowest."], "caution": "The crystal's structure or ground state is in some doubt; see the notes after the results.", "values": {"r²SCAN_gap_without_the_coupling_eV": 0.83, "r²SCAN_gap_with_the_coupling_eV": 0.69, "valence_top_at": "zone-boundary point k = (0, 0.5, 1)", "conduction_bottom_at": "zone-boundary point k = (0, 0, 1.5)", "valence_spin_splitting_meV": 0, "valence_spin_splitting_coefficient_α_eV_Å": 0, "conduction_spin_splitting_meV": 0, "conduction_spin_splitting_coefficient_α_eV_Å": 0}, "structure": {"cell": {"a": 8.516, "c": 23.52}, "sites": [["Rb", "9d", 0.5, 0, 0.5], ["Na", "3a", 0, 0, 0], ["Ce", "9e", 0.5, 0, 0], ["Se", "6c", 0, 0, 0.2664], ["Se", "18h", 0.1563, 0.8437, 0.6018]], "relaxed_in": "r²SCAN+rVV10", "starting_structure": "a calculated one from the Alexandria database"}, "ground_state": {"method": "r²SCAN+rVV10", "program": "dft", "energy_above_hull_meV_per_atom": 73, "magnetic_order": "none"}, "notes_on_the_results": {"notes": ["Without the coupling, neither edge is a threefold level that lies clear of the other bands, so no split-off energy is given.", "The remaining notes are on the crystal's structure and ground state.", "At its size, the gap in r²SCAN+rVV10 is typically 20 to 40% too narrow, by our tests, and can be under half the real one.", "Its Ce comes out tetravalent, with no moment, which is doubtful in a compound without N, O, F or Cl: in our tests Ce was trivalent in all 30 such compounds that had a gap and a measured structure, though most of their formulas ask for that. So the real crystal, if it exists, may have moments on Ce, and then a narrower gap or none, whatever the method's usual error."]}, "run_times": {"this_property": ["r²SCAN single point, 2 runs (15 atoms): 11 s (25 k-points) and 32 s (108 k-points) on 4 vCPUs (Intel Xeon).", "r²SCAN single point with band energies, 3 runs (15 atoms, 4×4×4 k-mesh): from 15 s (bands at 27 k-points) to 30 s (bands at 49 k-points) on 16 vCPUs (Intel Xeon), summing to 60 s.", "r²SCAN+SOC single point with band energies (15 atoms, 50 k-points, with a search for the band edges over many further k-points): 28 s on 16 vCPUs (Intel Xeon).", "Together these used 26 vCPU-minutes."]}}